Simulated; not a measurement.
{"formula": "InAl2P3", "space_group": "Cc", "property": "point defect", "of": {"defect": "P on In's site"}, "method": {"name": "r²SCAN supercell at one k-point, searched from several starting structures in PBEsol, corrected for its size, and set against HSE06's band edges", "program": "VASP 6.6.1, with our DFT code for the band edges and the permittivity, and pydefect 0.10.1 for the correction", "known_error": "This sort of defect wasn't checked systematically, but donors' levels deeper than 0.1 eV were 0.4 eV from measured ones on average, and anion vacancies' 0.6 eV; formation energies were 0.5 eV off for Schottky and Frenkel pairs, nearly all in halides, and a like calculation of neutral oxygen vacancies was 0.8 eV off."}, "notes": ["Charges from +2 to 0 were calculated, in a supercell of 48 atoms whose images lie 10.5 Å apart. There, at one mean-value k-point, away from Γ, VASP relaxed eleven defect structures with PBEsol, and then, with r²SCAN, the best at each charge that the defect held. A relaxation stops, often at its first step in the second functional, once it is predicted to gain under 4 meV more in the first or 8 meV in the second, and that gain is counted. One that runs out of steps may have up to 50 meV left. The size correction (after Kumagai and Oba) uses a static permittivity of 10.4 to 10.5 by axis.", "Only the nearest neighbours are listed, so longer bonds may be left out.", "The remaining notes are on the crystal's structure and ground state.", "The gap in r²SCAN is typically 20 to 30% too narrow, by our tests."], "caution": "Some of these results are doubtful; see the notes after them.", "values": {"host_band_gap_eV": 2.32, "stable_charges": [2, 1, 0], "further_charges_may_be_stable": true, "transition_levels": [{"charges": "+2/+1", "above_valence_band_eV": 1.03, "below_conduction_band_eV": 1.29}, {"charges": "+1/0", "above_valence_band_eV": 1.36, "below_conduction_band_eV": 0.96}], "formation_energy_with_fermi_level_at_valence_band_top_eV": {"+2": -0.26, "+1": 0.77, "0": 2.12}, "formation_energy_with_fermi_level_in_mid_gap_eV": 1.93, "growth_for_these_energies": {"favours_the_defect": "most", "chemical_potentials_from_elements_at_0_K_eV": {"P": 0.0, "In": -0.76}, "in_equilibrium_with": ["elemental P", "solid InP from the Materials Project"]}, "opposite_growth": {"chemical_potentials_from_elements_at_0_K_eV": {"P": -0.76, "In": 0.0}, "in_equilibrium_with": ["elemental In", "solid InP from the Materials Project"], "adds_to_formation_energy_eV": 1.51}, "unpaired_electrons": {"+2": 0, "+1": 1, "0": 0}, "capture_of_a_carrier": {"charge_before": 2, "captures": "electron", "zero_phonon_line_eV": 1.29, "relaxation_energy_eV": 0.36, "mean_phonon_energy_meV": 36, "huang_rhys_factor": 10.0, "classical_barrier_to_nonradiative_capture_eV": 0.6, "emission_peak_if_radiative_eV": 0.93, "emission_width_at_300_K_eV": 0.35}}, "structure": {"cell": {"a": 6.87, "b": 11.917, "c": 6.865, "beta": 109.34}, "sites": [["In", "4a", 0, 0.0863, 0], ["Al", "4a", 0.0002, 0.4172, 1], ["Al", "4a", 0.0007, 0.2535, 0.5006], ["P", "4a", 0.1067, 0.4179, 0.3672], ["P", "4a", 0.1331, 0.2609, 0.869], ["P", "4a", 0.137, 0.093, 0.3906]], "relaxed_in": "r²SCAN", "starting_structure": "a calculated one from the Alexandria database"}, "ground_state": {"method": "r²SCAN", "program": "our DFT code", "energy_above_hull_meV_per_atom": 3, "magnetic_order": "none"}, "notes_on_the_results": {"notes": ["Aligned by the mean electrostatic potential, HSE06's valence-band top lies 0.29 eV below r²SCAN's, and its conduction-band bottom 0.06 eV above r²SCAN's, whose gap is 1.96 eV with the supercell's settings. Unless it is said below, a deep level stays put while those edges move, so its depth changes by that edge's shift.", "At a charge of +2, it has 4 P at 2.24 to 2.29 Å, where In had 4 P at 2.55 Å. At a charge of +1, with one unpaired electron and 66% of the atoms' spin on three P, it has 4 P at 2.28 to 2.47 Å, where In had 4 P at 2.55 Å. At a charge of 0, it has 4 P at 2.31 to 2.73 Å, where In had 4 P at 2.55 Å.", "These energies put the crystal 3 meV per atom above its competing phases of other formulas, which is within the functional's error, so it is taken as level with them, which narrows the chemical potentials' range or fixes them.", "At a charge of +2 the defect can capture an electron from the conduction-band bottom, which frees 1.29 eV. The atoms then move, by 1.9 amu^½ Å in mass-weighted distance, and give 0.36 eV to phonons, so the emission peaks at 0.93 eV. Of that relaxation, 0.05 eV is the correction for the cell's size, mostly for the ions' polarisation beyond it. The motion and its forces are only those within the cell. By the forces that set off that motion, the phonons' mean energy is 36 meV, and so the Huang–Rhys factor is 10. That makes the band 0.27 eV wide at half its height in the cold, and 0.35 eV at 300 K. The two states' parabolas cross 0.60 eV up, which is the classical barrier to capture without light. Any error in HSE06's gap passes into these energies. Stiff modes rule the phonons' mean energy, so the Huang–Rhys factor is a lower bound. In our tests in GaN, this method's emission peaks were 0.15 to 0.9 eV too low.", "No run was made at a negative charge, since the search stops where PBEsol shows no level of the defect's own for more electrons, so such a state isn't ruled out.", "With the Fermi level less than 0.13 eV above the valence-band top its energy is below zero, so it would form until it had pushed the Fermi level back."]}, "run_times": {"this_property": ["Our DFT code, r²SCAN single point (12 atoms, 36 k-points): 9 s on 4 vCPUs (Intel Xeon 6975P-C).", "Our DFT code, HSE06 single point (12 atoms, 36 k-points): 42 s on 16 vCPUs (AMD EPYC).", "Our DFT code, r²SCAN single point with band energies (12 atoms, 80 k-points, bands at 4 k-points): 13 s on 4 vCPUs (Intel Xeon Platinum 8375C).", "Our DFT code, r²SCAN DFPT Γ-point phonons, permittivity and Born charges with their ground state (12 atoms, 4×4×4 k-mesh, 6×6×6 k-mesh for the density and further k-points of its own for the field's response): 7 s on one H100 GPU.", "pydefect, finite-size charge corrections, 10 runs: 2 to 3 s each on 4 vCPUs, summing to 22 s.", "Its runs, timed or not, include those on the perfect crystal, and any on an element, but not those behind its hull of competing phases."]}}